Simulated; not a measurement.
{"formula": "SrLa4N5", "space_group": "Immm", "property": "band gap", "method": {"name": "HSE06, without phonons or spin–orbit coupling", "program": "dft", "known_error": "In our tests HSE06 and r²SCAN disagreed on which magnets are half-metals, as on Co₂MnSi and Co₂FeSi, and we have no test of one spin's gap against measurement."}, "notes": ["HSE06 exaggerates a metal's splitting of the spins, and can make a half-metal of one that really has no such gap, or no moments.", "The calculation keeps the crystal's symmetry, so it could miss a gap that needs orbitals or charges to order, or atoms to pair."], "caution": "The crystal's structure or ground state is in some doubt; see the notes after the results.", "values": {"band_gap_eV": 0.0, "sizes_of_the_largest_moments_within_atomic_spheres_μB": {"N": 0.54}}, "structure": {"cell": {"a": 3.728, "b": 5.343, "c": 18.648}, "sites": [["Sr", "2a", 0, 0, 0], ["La", "4i", 0, 0, 0.1979], ["La", "4i", 0, 0, 0.4007], ["N", "2d", 0.5, 0, 0.5], ["N", "4j", 0.5, 0, 0.1115], ["N", "4j", 0.5, 0, 0.3068]], "relaxed_in": "r²SCAN", "starting_structure": "a calculated one from the Alexandria database"}, "ground_state": {"method": "r²SCAN", "program": "dft", "energy_above_hull_meV_per_atom": 61, "band_gap_eV": 0.0, "magnetic_order": "ferromagnetic", "kind_of_order_is_decided_in_this_method": false}, "notes_on_the_results": {"notes": ["The bands touch, cross or nearly do, so any gap is under 0.05 eV.", "The band edges aren't followed once the gap has closed, so how far the bands overlap or have crossed is unknown.", "It is a half-metal in HSE06: the majority spin has a gap of 1.64 eV, with the Fermi level about 0.3 eV above the gap's lower edge.", "In r²SCAN it isn't a half-metal.", "The remaining notes are on the crystal's structure and ground state.", "The magnetic order is undecided, since the lowest states are too close to rank with confidence. DFT often gives a metal weak moments that the real one lacks, so this one's may not be real."]}, "run_times": {"this_property": ["HSE06 single point with band energies (10 atoms, 100 k-points, bands at 13 k-points, spin-polarised): 69 s on 16 vCPUs (AMD EPYC)."]}}